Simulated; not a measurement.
{"formula": "Pd3Pb", "space_group": "Pm-3m", "property": "a structure, formation energy and energy above competing phases from up to four learned potentials", "method": {"name": "a look by learned potentials, starting from the crystal as relaxed in r²SCAN", "program": "UPET 0.3.1; MACE 0.3.16; ASE 3.30", "run_in": "the learned potential PET-MAD", "as_run": ["Learned potentials relaxed the crystal again, with its symmetry kept, so the structure and all values here come from their relaxations and not from DFT's. They give no moments and no gap. This is PET-MAD's structure."], "in_general": "Up to four learned potentials, and not DFT, relax the crystal, its elements and its likeliest competing phases: PET-MAD 1.6 and PET-OMATPES, which learned r²SCAN, and PET-OMat and MACE-MPA-0, which learned PBE. The first that suits it gives the values. None has dispersion or tells magnetic orders apart. For nine in ten dense, nonmagnetic crystals, volume was within 1% of r²SCAN's, and energy above competing phases within 25 meV per atom. ASE relaxes each structure, and our own scripts compare their energies. A gas is taken as a solid, with a fixed correction to r²SCAN's gas in the potentials that learned that functional."}, "notes": ["potential | learned from | space group | volume (Å³ per atom) | formation energy (eV per atom) | height above the lowest mixture (meV per atom)", "Fixed settings of the potentials' relaxations of a crystal and its competing phases, unless a run says otherwise: BFGS moves the atoms and the cell together, in steps of up to 0.15 Å, until the forces are under 0.003 eV/Å or ten energies in a row lie within 0.04 meV per atom. It stops after 300 steps, or fewer in a cell of over 20 atoms, and has then settled only if its energy moved by under 2 meV per atom in the last fifth of those steps."], "values": {"volume_in_a_learned_potential_at_its_own_relaxed_structure_in_Å³_per_atom": 16.98, "formation_energy_in_a_learned_potential_at_its_own_relaxed_structures_in_eV_per_atom": -0.321, "energy_above_competing_phases_in_a_learned_potential_at_its_own_relaxed_structures_in_meV_per_atom": -53}, "structure": {"cell": {"a": 4.071}, "sites": [["Pd", "3c", 0, 0.5, 0.5], ["Pb", "1a", 0, 0, 0]], "relaxed_in": "r²SCAN", "starting_structure": "a measured one from the Crystallography Open Database"}, "notes_on_the_results": {"notes": ["Learned potentials relaxed the crystal again, with its symmetry kept, so the structure and all values here come from their relaxations and not from DFT's. They give no moments and no gap. This is PET-MAD's structure.", "Relaxed Pd₃Pb: space group Pm-3m, 4 atoms in the primitive cell, 16.98 Å³ per atom, 12.87 g/cm³", "{\"group\": \"Pm-3m\", \"cell\": {\"a\": 4.08}, \"sites\": [[\"Pd\", \"3c\", 0, 0.5, 0.5], [\"Pb\", \"1a\", 0, 0, 0]]}", "Neighbours: Pd has 8 Pd at 2.89 Å and 4 Pb at 2.89 Å [cuboctahedron]. Pb has 12 Pd at 2.89 Å [cuboctahedron].", "PET-MAD | r²SCAN | Pm-3m | 16.98 | −0.321 | −53", "PET-OMATPES | r²SCAN | Pm-3m | 16.95 | −0.304 | −61", "PET-OMat | PBE | Pm-3m | 17.38 | −0.290 | −62", "MACE-MPA-0 | PBE | Pm-3m | 17.48 | −0.293 | −66", "Each potential's energies are on its own scale. It relaxed the elements too, and the listed phases that were likeliest to compete: 8 compounds of other formulas. In PET-MAD the energy above these competing phases is −53 meV per atom, which is the height above the mixture.", "In PET-MAD and PET-OMATPES, the lowest mixture is 85% Pd₂₅Pb₉ (structure by analogy, space group P-3) and 15% Pd₅Pb (structure by analogy, space group Cmme), by atoms. In PET-OMat and MACE-MPA-0, it is 70% Pd₅Pb₂ (from Alexandria, space group Cccm) and 30% Pd₅Pb (structure by analogy, space group Cmme), by atoms.", "Relaxing the crystal took 2 steps in PET-MAD, 2 steps in PET-OMATPES (from PET-MAD's result), 3 steps in PET-OMat and 3 steps in MACE-MPA-0."]}, "run_times": {"this_calculation": ["The learned potentials MACE-MPA-0, PET-MAD, PET-OMat and PET-OMATPES, relaxation in each, 13 runs: from 13 s (4 atoms) to 42 s (12 atoms) on 4 vCPUs (AMD EPYC), summing to 6.3 min."]}}